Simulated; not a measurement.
{"formula": "Ag2ZrS3", "space_group": "C2/m", "property": "Bader charges", "method": {"name": "r²SCAN, with Bader's analysis of the density", "program": "our DFT code", "known_error": "In our tests on over 100 crystals, our DFT code's and VASP's mean charges of an element differed by 0.01 e in the median, and by about 0.3 e at most, in perchlorates, where our DFT code's match a calculation with all the electrons."}, "notes": ["Sites are numbered by element in the order of the structure's list, and are given only where an element's atoms differ by 0.05 e or more.", "A Bader charge is not an oxidation state: in a salt it's usually smaller, and in an alloy it also counts how the atoms share the space.", "Our own script averages the atoms' charges, and gives any maximum of the density on a bond between two like atoms of a non-metal or metalloid to those atoms.", "The remaining notes are on the crystal's structure and ground state.", "r²SCAN puts Cu's and Ag's filled d levels too high, so such a compound's gap is typically 0.6 to 1.1 eV too narrow, and can close."], "values": {"mean_charges_e": {"Ag": 0.41, "Zr": 2.16, "S": -1.0}, "charges_of_unlike_sites_e": {"S1": -1.03, "S2": -1.09, "S3": -0.87}, "mean_basin_volumes_Å3": {"Ag": 20.6, "Zr": 12.7, "S": 25.4}}, "structure": {"cell": {"a": 19.239, "b": 3.828, "c": 7.066, "beta": 90.96}, "sites": [["Ag", "4i", 0.0228, 0, 0.3092], ["Ag", "4i", 0.3088, 0, 0.0269], ["Zr", "4i", 0.3458, 0, 0.5637], ["S", "4i", 0.1054, 0, 0.6354], ["S", "4i", 0.2364, 0, 0.3055], ["S", "4i", 0.4174, 0, 0.8519]], "relaxed_in": "r²SCAN", "starting_structure": "a calculated one from the Open Quantum Materials Database"}, "ground_state": {"method": "r²SCAN", "program": "our DFT code", "energy_above_hull_meV_per_atom": 29, "magnetic_order": "none"}, "run_times": {"this_property": ["Our DFT code, r²SCAN single point with Bader charges (12 atoms, 144 k-points): 28 s on 4 vCPUs (AMD EPYC)."]}}